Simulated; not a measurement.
{"formula": "NbSe3", "space_group": "P2_1/m", "property": "orbital make-up of the electronic states", "method": {"name": "r²SCAN+rVV10, with Löwdin's projections of the states", "program": "our DFT code", "known_error": "In our tests on 61 crystals, our DFT code and VASP agreed within 0.05 eV on a centre and 1 point on a share nine times in ten, but another choice of orbitals often changes a share by 10 to 60% of itself, and typically moves a centre by 0.1 eV, or by 0.3 for an early metal's d and 0.7 for a metal's p."}, "notes": ["Our DFT code projects the states on free atoms' orbitals, made orthogonal by Löwdin's method, and our own script averages over energy, so counts and shares are approximate.", "A shell's centre is the mean energy of the middle 80% of its filled states, over all its element's atoms, and its marks are the means around their 10% and 90% points. Its count includes its share of the bonds, so a formally empty shell has one too.", "Energies are from the Fermi level, and states are counted down to −17 eV. A shell may have gaps between its marks, so its centre is a mean and needn't be a level. Weight in a distant band can pull a mark far out, and the centre too.", "Densities of states are of both spins, and are converged to about 5%, except beside narrow peaks and in dips. Those at the Fermi level are averaged over about 0.1 eV, so beside a steep edge they take in its tail.", "The rest of the states lies in shells that aren't named, such as most elements' outer s, or in no orbital, as between the atoms. Most metals' empty p shells aren't projected on, so their neighbours' counts and shares take in part of that weight.", "These states are calculated without spin–orbit coupling, which would split Se 4p."], "values": {"filled_shells": {"Nb 4d": {"electrons_per_atom": 4.0, "centre_eV": null, "lower_mark_eV": null, "upper_mark_eV": -1.3}, "Se 4p": {"electrons_per_atom": 4.2, "centre_eV": -3.85, "lower_mark_eV": -6.3, "upper_mark_eV": -1.6}}, "states_at_the_fermi_level_per_eV_per_atom": 0.17, "mean_states_per_eV_per_atom_in_ranges_from_the_fermi_level": {"−1.5 to 0 eV": 0.26, "−0.3 to 0 eV": 0.15, "0 to 0.3 eV": 0.18, "0 to 1.5 eV": 0.6}, "shares_at_the_fermi_level_percent": {"Nb 4d": 62, "Se 4p": 33, "the rest": 5}, "states_at_the_fermi_level_per_eV_per_atom_of_its_element": {"Nb 4d": 0.41, "Se 4p": 0.074}}, "structure": {"cell": {"a": 10.09, "b": 3.494, "c": 15.584, "beta": 108.19}, "sites": [["Nb", "2e", 0.0354, 0.25, 0.3826], ["Nb", "2e", 0.334, 0.25, 0.0391], ["Nb", "2e", 0.3882, 0.25, 0.7066], ["Se", "2e", 0.1234, 0.25, 0.5672], ["Se", "2e", 0.4063, 0.25, 0.2242], ["Se", "2e", 0.4617, 0.25, 0.906], ["Se", "2e", 0.5809, 0.25, 0.4124], ["Se", "2e", 0.7549, 0.25, 0.5857], ["Se", "2e", 0.7787, 0.25, 0.2517], ["Se", "2e", 0.828, 0.25, 0.0752], ["Se", "2e", 0.8391, 0.25, 0.9251], ["Se", "2e", 0.934, 0.25, 0.7368]], "relaxed_in": "r²SCAN+rVV10", "starting_structure": "a measured one from the Crystallography Open Database"}, "ground_state": {"method": "r²SCAN+rVV10", "program": "our DFT code", "energy_above_hull_meV_per_atom": 0, "magnetic_order": "none"}, "notes_on_the_results": {"notes": ["Part of Nb 4d lies far down, among the s bands, which pull its lower mark down to −9.6 eV, and can pull its centre too, which comes out at −3.68 eV, so neither is given as a value.", "Within 1.5 eV of the Fermi level the density of states, per eV and atom and averaged over about 0.1 eV, is highest (1.00) at the upper end of that range. Within 1.5 eV of the Fermi level it is lowest (0.12) at −0.55 eV."]}, "run_times": {"this_property": ["Our DFT code, r²SCAN+rVV10 single point with density of states (24 atoms, 120 k-points, 665-point k-mesh for the density of states): 4.5 min on 16 vCPUs (AMD EPYC)."]}}